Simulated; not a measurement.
{"formula": "H4B2O4", "space_group": "P2_1/c", "property": "relaxed structure and ground state", "method": {"name": "r²SCAN0", "program": "dft", "in_general": "The crystal is relaxed with density functional theory in a plane-wave PAW code, using r²SCAN0, a hybrid of r²SCAN with a quarter of exact exchange, with spin. DFT starts from a learned potential's guess (PET-MAD or PET-OMat) where that lies near the starting structure, and from the starting structure too where the guess goes far. A few collinear magnetic orders are tried wherever a moment survives, and the relaxation keeps the starting symmetry unless such an order lowers it. All this is at 0 K, for perfectly ordered crystals, without zero-point energy, spin–orbit coupling, a Hubbard U or long-range dispersion forces. Here r²SCAN relaxes each crystal first and searches its magnetic orders. r²SCAN0 then relaxes it again on a coarser k-mesh, and its energy is corrected to the usual mesh by the change that r²SCAN shows between the two. In HSE06, where we tested it, that leaves an error of about 2 meV per atom in an insulator, and up to 20 in a metal. Where both functionals give a crystal no moments and a gap of over 0.15 eV, and r²SCAN shows that the coarser mesh displaces its structure, that is corrected in the same way."}, "notes": ["Its formula, as written here, counts as 2 formula units."], "structure": {"cell": {"a": 7.496, "b": 7.635, "c": 7.068, "beta": 116.84}, "sites": [["H", "4e", 0.0632, 0.2037, 0.0605], ["H", "4e", 0.2045, 0.5628, 0.7031], ["H", "4e", 0.335, 0.6178, 0.3401], ["H", "4e", 0.3796, 0.1628, 0.8865], ["B", "4e", 0.0813, 0.5765, 0.0841], ["B", "4e", 0.423, 0.0826, 0.4249], ["O", "4e", 0.0552, 0.7471, 0.5597], ["O", "4e", 0.2455, 0.0564, 0.2494], ["O", "4e", 0.2514, 0.5222, 0.2537], ["O", "4e", 0.4759, 0.2478, 0.9805]], "relaxed_in": "r²SCAN0", "starting_structure": "a measured one from the Crystallography Open Database", "before_relaxation": {"space_group": "P2_1/c", "cell": {"a": 7.409, "b": 7.666, "c": 7.042, "beta": 116.04}, "sites": [["H", "4e", 0.048, 0.211, 0.042], ["H", "4e", 0.208, 0.546, 0.708], ["H", "4e", 0.328, 0.605, 0.334], ["H", "4e", 0.392, 0.176, 0.901], ["B", "4e", 0.08, 0.5763, 0.0839], ["B", "4e", 0.4235, 0.0816, 0.4243], ["O", "4e", 0.0537, 0.7468, 0.5591], ["O", "4e", 0.2462, 0.0551, 0.2479], ["O", "4e", 0.2498, 0.5226, 0.2543], ["O", "4e", 0.4758, 0.2485, 0.9797]]}}, "values": {"volume_Å3_per_atom": 9.02, "density_g_per_cm3": 1.65, "formation_energy_eV_per_atom": -1.449, "band_gap_eV": 7.39, "least_direct_gap_eV": 7.39, "magnetic_order": "none"}, "measured": ["Measured at an unlisted temperature: a = 7.409 Å, b = 7.666 Å, c = 7.042 Å and β = 116.04° (Baber et al., New Journal of Chemistry, 2003; COD 7050579). The relaxed volume is 0.4% larger. In the measured cell, the relaxed fractional coordinates put every atom but H within 0.02 Å of its measured place, and every H within 0.15 Å. A measured place of H is often rough, above all where it was found with X-rays, which hardly see H and put it too near the atom that it is bonded to."], "notes_on_the_results": {"notes": ["Relaxed H₄B₂O₄ (its formula unit is taken as H₂BO₂): space group P2_1/c, 40 atoms in the primitive cell, 9.02 Å³ per atom, 1.65 g/cm³", "Neighbours: H1 and H2 have 1 O at 0.97 Å, and face 1 O at 1.80 to 1.81 Å (O–H···O 161 to 162°). H3 and H4 have 1 O at 0.98 Å, and face 1 O at 1.73 Å (O–H···O 166 to 167°). B1 and B2 have 2 O at 1.36 Å (116° apart) and 1 B at 1.72 Å. O1, O2, O3 and O4 have 1 H at 0.97 to 0.98 Å and 1 B at 1.36 Å.", "The strongest bonds, judged by their lengths, form separate H₄B₂O₄ groups, and the shortest contact between those is H–O at 1.73 Å. Between atoms other than H it is O–O at 2.69 Å.", "DFT ends in this structure both from the starting structure and from a learned potential's guess. Those two relaxations were in r²SCAN, from whose result r²SCAN0 went on.", "Formation energy: −1.449 eV per atom, from H₂ molecules, α-rhombohedral B (space group R-3m) and O₂ molecules.", "Magnetism: no moments.", "r²SCAN had relaxed the crystal to 8.96 Å³ per atom.", "Band gap (r²SCAN0): 7.39 eV, direct, at Γ. On this structure r²SCAN's gap is 5.18 eV, and direct."]}, "run_times": {"this_calculation": ["The learned potential PET-MAD, first guess at the structure, which DFT may not use (40 atoms): 18 s on 4 vCPUs (AMD EPYC).", "r²SCAN single point, 3 runs (40 atoms): from 6 s (36 k-points, spin-polarised) to 6 s (120 k-points) on 16 vCPUs (AMD EPYC), summing to 18 s.", "r²SCAN single point (40 atoms, 8 k-points): 8 s on 4 vCPUs (Intel Xeon).", "r²SCAN relaxation, 4 runs (40 atoms): from 5 s (16 k-points, 7 steps) to 10 s (36 k-points, 11 steps) on 16 vCPUs (AMD EPYC), summing to 27 s.", "r²SCAN0 relaxation (40 atoms, 8 k-points, 9 steps): 47 s on 16 vCPUs (Intel Xeon).", "r²SCAN single point with band energies, 2 runs (40 atoms, 36 k-points): 4 s (bands at 16 k-points) and 7 s (bands at 74 k-points) on 16 vCPUs (AMD EPYC).", "r²SCAN0 single point (40 atoms, 20 k-points): 22 s on 16 vCPUs (Intel Xeon).", "Together these used 35 vCPU-minutes."]}}